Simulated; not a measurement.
{"formula": "Pd4In3Al", "space_group": "R3", "property": "relaxed structure and formation energy", "method": {"name": "r²SCAN", "program": "dft", "known_error": "On alloys and other crystals with few anions or none in our tests, it missed measured formation enthalpies by 0.05 eV per atom and volumes by 1.5% on average. Its competing phases and elements may have used any of our builds. Put on one zero, their energies agreed within 0.13 meV per atom in nine of ten, but about one magnetic run in fifty ended in another state."}, "notes": ["A learned potential took the relaxation's first steps, and DFT finished it. No distortion of lower symmetry was looked for, except any that an order of spins or orbitals brings, so the crystal may be unstable against one.", "The hull is built from a list of measured and predicted phases of these elements, in the same method. Most of those were relaxed by a learned potential and then loosely by DFT, which in a few left the potential's cell as it was.", "In our tests the cohesive energies of 22 transition metals missed by 0.4 eV per atom on average, and a compound carries its elements' errors in proportion.", "The states at the Fermi level are averaged over about 0.1 eV.", "A label such as Pd1 counts that element's sites, in the structure's order.", "The formation energy is relative to fcc Pd (ferromagnetic in r²SCAN, unlike the real metal; the moments lower that metal by about 10 meV per Pd atom), tetragonal In and fcc Al."], "structure": {"cell": {"a": 7.361, "c": 8.721}, "sites": [["Pd", "3a", 0, 0, 0], ["Pd", "9b", 0.0339, 0.7732, 0.4942], ["In", "9b", 0.108, 0.3968, 0.9165], ["Al", "3a", 0, 0, 0.7083]], "relaxed_in": "r²SCAN", "before_relaxation": {"source": "a calculated one from the Open Quantum Materials Database", "space_group": "R3", "cell": {"a": 7.423, "c": 8.834}, "sites": [["Pd", "3a", 0, 0, 0], ["Pd", "9b", 0.0345, 0.7718, 0.495], ["In", "9b", 0.1073, 0.3976, 0.9191], ["Al", "3a", 0, 0, 0.7083]]}}, "values": {"formation_energy_eV_per_atom": -0.623, "energy_above_hull_meV_per_atom": 38, "cohesive_energy_eV_per_atom": 4.02, "band_gap_eV": 0.0, "states_at_fermi_level_per_eV_per_atom": 0.31, "unenhanced_sommerfeld_coefficient_mJ_per_K2_per_mol_of_atoms": 0.72, "density_g_per_cm3": 9.7, "volume_Å3_per_atom": 17.05, "magnetic_order": "none", "dimensions_of_bonding": 3, "is_polar": true, "nearest_neighbours_Å": {"Pd–Al": 2.54, "Pd–In": 2.71}, "neighbours": {"Pd1": "1 Al at 2.54 Å, 6 In (3 at 2.71 and 3 at 2.86 Å) and 3 Pd at 3.08 Å", "Pd2": "2 Al at 2.60 and 2.88 Å, 5 In at 2.74 to 2.84 Å and 5 Pd (1 at 3.08, 2 at 3.13 and 2 at 3.15 Å)", "In": "7 Pd at 2.71 to 2.86 Å, 4 In (2 at 3.14 and 2 at 3.19 Å) and 2 Al at 3.18 and 3.23 Å", "Al": "7 Pd (1 at 2.54, 3 at 2.60 and 3 at 2.88 Å) and 6 In (3 at 3.18 and 3 at 3.23 Å)"}, "lowest_mixture_of_other_formulas": [{"formula": "Pd13In9", "space_group": "P-3m1", "share_of_atoms": 0.393, "formation_energy_eV_per_atom": -0.588, "structure_is_by_analogy": true}, {"formula": "Pd2In3", "space_group": "P-3m1", "share_of_atoms": 0.357, "formation_energy_eV_per_atom": -0.556, "structure_is_from": "the Materials Project"}, {"formula": "PdAl", "space_group": "P2_13", "share_of_atoms": 0.25, "formation_energy_eV_per_atom": -0.926, "structure_is_from": "the Materials Project"}], "energy_above_that_mixture_meV_per_atom": 38}, "notes_on_the_results": {"notes": ["Another structure of this formula, one from Alexandria in space group P4/mmm, lies 15 meV per atom below the crystal. That structure has a formation energy of −0.638 eV per atom and 16.6 Å³ per atom, and is listed with 8 atoms in its primitive cell. On its own mesh of k-points, that structure's gap is zero in r²SCAN.", "No lower state came from starting with parallel spins."]}, "run_times": {"relaxation_and_ground_state": ["The learned potential PET-MAD, first guess at the structure, which DFT may not use (8 atoms): 14 s on 4 vCPUs (Intel Xeon).", "r²SCAN single point, 5 runs (8 atoms): from 9 s (81 k-points, spin-polarised) to 43 s (686 k-points) on 4 vCPUs, summing to 2.0 min.", "r²SCAN relaxation (8 atoms, 250 k-points, 5 steps): 12 s on 16 vCPUs (AMD EPYC).", "r²SCAN single point with band energies (8 atoms, 324 k-points, bands at 266 k-points): 19 s on 16 vCPUs (Intel Xeon).", "Together these used 17 vCPU-minutes."]}}